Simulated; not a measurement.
{"formula": "PbWO4", "space_group": "I4_1/a", "property": "the elastic constants, and the bulk, shear and Young's moduli", "method": {"name": "small strains, starting from the crystal as relaxed in LAK", "program": "VASP 6.6.1", "run_in": "LAK", "as_run": ["VASP strained the relaxed crystal, in LAK."], "in_general": "The cell is strained slightly along each independent direction, its atoms are relaxed, and the elastic constants are read from the stresses, in the ground state's own method and magnetic order. The moduli are Hill's means for a dense polycrystal at 0 K. They say how a perfect crystal gives at first, and nothing of when it yields or breaks. Our DFT code, VASP or ABINIT gives the forces and stresses, and our own scripts fit the constants to them. Outside our DFT code they also relax the atoms, and they correct VASP's stress for its cutoff."}, "notes": ["VASP strained the relaxed crystal, in LAK."], "structure": {"origin_choice": 2, "cell": {"a": 5.54, "c": 12.212}, "sites": [["Pb", "4a", 0, 0.25, 0.125], ["W", "4b", 0, 0.25, 0.625], ["O", "16f", 0.1383, 0.0191, 0.7064]], "relaxed_in": "LAK", "starting_structure": "a measured one from the Crystallography Open Database"}, "values": {"bulk_modulus_in_GPa": 78, "shear_modulus_in_GPa": 26, "Young's_modulus_in_GPa": 71}, "notes_on_the_results": {"notes": ["Elastic constants in GPa (atoms relaxed under strains of about 1%, x along a and y in the plane of a and b): C₁₁ = 114, C₁₂ = 72.2, C₁₃ = 57.5, C₃₃ = 101, C₄₄ = 26.5, C₆₆ = 40.2, C₁₆ = −12.4.", "A polycrystal, by Hill's mean: bulk modulus 77.6 GPa, shear modulus 26.4 GPa, Young's modulus 71.1 GPa, Poisson's ratio 0.35."]}, "run_times": {"this_calculation": ["The learned potential PET-OMat, finite-difference Hessian to precondition DFT's relaxation, 5 runs (12 atoms): 11 to 13 s each on 4 vCPUs (AMD EPYC), summing to 61 s.", "VASP, LAK relaxation in a fixed cell for the elastic constants, 5 runs (12 atoms, 128 k-points): from 3.2 min (3 steps) to 29 min (12 steps) on 16 vCPUs, summing to 63 min.", "Together these used 17 vCPU-hours."]}}